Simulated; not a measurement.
{"formula": "Mg2Rh3Sn2", "space_group": "R3m", "property": "relaxed structure and formation energy", "method": {"name": "r²SCAN", "program": "dft", "known_error": "On alloys and other crystals with few anions or none in our tests, it missed measured formation enthalpies by 0.05 eV per atom and volumes by 1.5% on average. Its competing phases and elements may have used one too. Put on one zero, their energies agreed within 0.13 meV per atom in nine of ten, but about one magnetic run in fifty ended in another state."}, "notes": ["A learned potential took the relaxation's first steps, and DFT finished it. No distortion of lower symmetry was looked for, except any that an order of spins or orbitals brings, so the crystal may be unstable against one.", "The values with spin–orbit coupling rest on a further run, with no atom moved. All the others leave it out.", "The hull is built from a list of measured and predicted phases of these elements, in the same method. Most of those were relaxed by a learned potential and then loosely by DFT, which in a few left the potential's cell as it was.", "In our tests the cohesive energies of 22 transition metals missed by 0.4 eV per atom on average, and a compound carries its elements' errors in proportion.", "The states at the Fermi level are averaged over about 0.1 eV.", "A label such as Mg1 counts that element's sites, in the structure's order.", "The formation energy is relative to hcp Mg, fcc Rh and grey Sn.", "Our list of phases has no other structure of this formula, so none was compared.", "r²SCAN puts grey tin, the reference for Sn, about 0.1 eV per atom too far below white tin, the metal (against the real difference in Mehl et al., arXiv:2010.07168). So a metal's formation energy can be about 0.1 eV too high for each Sn atom, as our fit to measured intermetallics also finds, with a wide scatter. That changes its energy above the hull only where elemental Sn is a competing phase."], "values": {"formation_energy_eV_per_atom": -0.604, "energy_above_hull_meV_per_atom": 0, "cohesive_energy_eV_per_atom": 4.36, "band_gap_eV": 0.0, "states_at_fermi_level_per_eV_per_atom": 0.54, "unenhanced_sommerfeld_coefficient_mJ_per_K2_per_mol_of_atoms": 1.26, "density_g_per_cm3": 8.12, "volume_Å3_per_atom": 17.38, "magnetic_order": "none", "formation_energy_with_spin_orbit_eV_per_atom": -0.6, "band_gap_with_spin_orbit_eV": 0.0, "states_at_fermi_level_with_spin_orbit_per_eV_per_atom": 0.54, "dimensions_of_bonding": 3, "is_polar": true, "nearest_neighbours_Å": {"Mg–Rh": 2.65, "Rh–Sn": 2.66}, "neighbours": {"Mg1": "5 Rh (1 at 2.67, 1 at 2.76 and 3 at 2.78 Å) and 6 Sn (3 at 3.04 and 3 at 3.13 Å)", "Mg2": "7 Rh (3 at 2.65, 1 at 2.73 and 3 at 2.77 Å) and 3 Sn at 3.07 Å [3 more Sn at 3.26 Å]", "Rh1": "4 Mg (3 at 2.65 and 1 at 2.67 Å), 4 Sn (1 at 2.69 and 3 at 2.76 Å) and 3 Rh at 3.08 Å", "Rh2": "4 Sn (3 at 2.66 and 1 at 2.73 Å), 4 Mg (1 at 2.73 and 3 at 2.78 Å) and 3 Rh at 3.06 Å", "Rh3": "4 Sn (3 at 2.73 and 1 at 2.75 Å), 4 Mg (1 at 2.76 and 3 at 2.77 Å) and 6 Rh (3 at 3.06 and 3 at 3.08 Å)", "Sn1": "7 Rh (3 at 2.66, 1 at 2.69 and 3 at 2.73 Å) and 3 Mg at 3.13 Å [3 more Mg at 3.26 Å]", "Sn2": "5 Rh (1 at 2.73, 1 at 2.75 and 3 at 2.76 Å) and 6 Mg (3 at 3.04 and 3 at 3.07 Å)"}, "lowest_mixture_of_other_formulas": [{"formula": "MgRh2Sn", "space_group": "Fm-3m", "share_of_atoms": 0.714, "formation_energy_eV_per_atom": -0.668, "structure_is_from": "the Materials Project"}, {"formula": "MgRhSn2", "space_group": "Cmcm", "share_of_atoms": 0.143, "formation_energy_eV_per_atom": -0.402, "structure_is_by_analogy": true}, {"formula": "Mg2RhSn", "space_group": "P6_3/mmc", "share_of_atoms": 0.143, "formation_energy_eV_per_atom": -0.479, "structure_is_from": "OQMD"}], "energy_above_that_mixture_meV_per_atom": -1}, "structure": {"cell": {"a": 4.432, "c": 21.458}, "sites": [["Mg", "3a", 0, 0, 0], ["Mg", "3a", 0, 0, 0.489], ["Rh", "3a", 0, 0, 0.1243], ["Rh", "3a", 0, 0, 0.616], ["Rh", "3a", 0, 0, 0.8713], ["Sn", "3a", 0, 0, 0.2496], ["Sn", "3a", 0, 0, 0.7431]], "relaxed_in": "r²SCAN", "before_relaxation": {"source": "a calculated one from the Open Quantum Materials Database", "space_group": "R3m", "cell": {"a": 4.468, "c": 21.656}, "sites": [["Mg", "3a", 0, 0, 0], ["Mg", "3a", 0, 0, 0.4896], ["Rh", "3a", 0, 0, 0.1242], ["Rh", "3a", 0, 0, 0.6162], ["Rh", "3a", 0, 0, 0.8714], ["Sn", "3a", 0, 0, 0.2495], ["Sn", "3a", 0, 0, 0.7429]]}}, "notes_on_the_results": {"notes": ["The relaxed crystal is itself among the listed phases, one from OQMD.", "No lower state came from starting with parallel or opposed spins."]}, "run_times": {"relaxation_and_ground_state": ["The learned potential PET-MAD, first guess at the structure, which DFT may not use (7 atoms): 9 s on 4 vCPUs (Intel Xeon).", "r²SCAN single point, 11 runs: from 10 s (7 atoms, 256 k-points, light settings) to 22 s (14 atoms, 128 k-points, spin-polarised, light settings) on 4 vCPUs (AMD EPYC), summing to 2.7 min.", "r²SCAN relaxation (7 atoms, 338 k-points, 5 steps): 22 s on 4 vCPUs (AMD EPYC).", "r²SCAN relaxation (7 atoms, 864 k-points, 4 steps): 14 s on 16 vCPUs (AMD EPYC).", "r²SCAN single point with band energies (7 atoms, 392 k-points, bands at 180 k-points): 33 s on 4 vCPUs (AMD EPYC).", "r²SCAN single point with density of states (7 atoms, 196 k-points, 1,568-point k-mesh for the density of states): 22 s on 4 vCPUs (AMD EPYC).", "r²SCAN+SOC single point with density of states (7 atoms, 196 k-points, 1,568-point k-mesh for the density of states): 25 s on 16 vCPUs (AMD EPYC).", "Together these used 27 vCPU-minutes."]}}